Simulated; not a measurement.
{"formula": "Ce4OS6", "space_group": "P6_3mc", "property": "orbital make-up of the electronic states", "method": {"name": "r²SCAN, with Löwdin's projections of the states", "program": "our DFT code", "known_error": "In our tests on 61 crystals, our DFT code and VASP agreed within 0.05 eV on a centre and 1 point on a share nine times in ten, but another choice of orbitals often changes a share by 10 to 60% of itself, and typically moves a centre by 0.1 eV, or by 0.3 for an early metal's d and 0.7 for a metal's p."}, "notes": ["Our DFT code projects the states on free atoms' orbitals, made orthogonal by Löwdin's method, and our own script averages over energy, so counts and shares are approximate.", "A shell's centre is the mean energy of the middle 80% of its filled states, over all its element's atoms, and its marks are the means around their 10% and 90% points. Its count includes its share of the bonds, so a formally empty shell has one too.", "What a shell has below the lowest energy that is counted, as in the 2s bands of N, O and F, is left out, so its count can be short.", "Energies are from the Fermi level, and states are counted down to −12 eV. A shell may have gaps between its marks, so its centre is a mean and needn't be a level. Weight in a distant band can pull a mark far out, and the centre too.", "Densities of states are of both spins, and are converged to about 5%, except beside narrow peaks and in dips. Those at the Fermi level are averaged over about 0.1 eV, so beside a steep edge they take in its tail.", "Most metals' empty p shells aren't projected on, so their neighbours' counts and shares take in part of that weight.", "The d shell of Ce is wide enough to take in part of the neighbours' states, so its weight in the filled states and at the Fermi level can be too high.", "These states are calculated without spin–orbit coupling, which would split Ce 4f.", "The remaining notes are on the crystal's structure and ground state.", "r²SCAN leaves the 4f electron of trivalent Ce at the Fermi level, which can make an insulator a metal. A partly filled 4f shell has several states in r²SCAN, and a calculation can end in one that is up to 0.1 eV per atom above the lowest.", "r²SCAN can give a metal moments that are too large, or that the real one lacks, and can choose the wrong order."], "caution": "The crystal's structure or ground state is in some doubt; see the notes after the results.", "structure": {"cell": {"a": 9.038, "c": 6.862}, "sites": [["Ce", "2b", "1/3", "2/3", 0], ["Ce", "6c", 0.1905, 0.8095, 0.4538], ["O", "2b", "1/3", "2/3", 0.3434], ["S", "6c", 0.1389, 0.8611, 0.0666], ["S", "6c", 0.4671, 0.5329, 0.7316]], "relaxed_in": "r²SCAN", "starting_structure": "a calculated one from the Alexandria database"}, "values": {"filled_shells": {"Ce 5d": {"electrons_per_atom": 1.7, "centre_eV": -3.38, "lower_mark_eV": -7.6, "upper_mark_eV": -1.7}, "Ce 4f": {"electrons_per_atom": 1.1, "centre_eV": -0.92, "lower_mark_eV": -3.0, "upper_mark_eV": 0.0}, "O 2p": {"electrons_per_atom": 4.7, "centre_eV": -4.38, "lower_mark_eV": -4.9, "upper_mark_eV": -2.7}, "S 3p": {"electrons_per_atom": 4.5, "centre_eV": -2.51, "lower_mark_eV": -4.0, "upper_mark_eV": -1.2}}, "states_at_the_fermi_level_per_eV_per_atom": 1.32, "mean_states_per_eV_per_atom_in_ranges_from_the_fermi_level": {"−1.5 to 0 eV": 0.52, "−0.3 to 0 eV": 0.65, "0 to 0.3 eV": 0.57, "0 to 1.5 eV": 2.96}, "shares_at_the_fermi_level_percent": {"Ce 4f": 96, "S 3p": 3, "Ce 5d": 1}, "states_at_the_fermi_level_per_eV_per_atom_of_its_element": {"Ce 5d": 0.031, "Ce 4f": 3.48, "O 2p": 0.015, "S 3p": 0.069}}, "ground_state": {"method": "r²SCAN", "program": "our DFT code", "energy_above_hull_meV_per_atom": 12, "magnetic_order": "ferromagnetic", "kind_of_order_is_decided_in_this_method": false}, "notes_on_the_results": {"notes": ["Within 1.5 eV of the Fermi level the density of states, per eV and atom and averaged over about 0.1 eV, is highest (7.42) at +1.10 eV. It stays above half of that from +0.93 to +1.38 eV. Unaveraged, it is under 0.002, as in a gap or a very light band, from about −0.73 to −0.13 eV.", "The remaining notes are on the crystal's structure and ground state.", "The magnetic order is undecided, since the runs disagree on how the lowest states rank."]}, "run_times": {"this_property": ["Our DFT code, r²SCAN single point with density of states (22 atoms, 5×5×5 k-mesh, 810-point k-mesh for the density of states, spin-polarised): 18 min on 16 vCPUs (Intel Xeon)."]}}